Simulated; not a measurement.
{"formula": "La3AlGe3", "space_group": "Imm2", "property": "electric field gradients and quadrupole couplings", "method": {"name": "r²SCAN", "program": "dft", "known_error": "In our tests on 74 crystals, none a known magnet or with a U, 83 quadrupole couplings lay typically 10% from the measured ones, but small ones can be far off, and in four salts with nearly degenerate d orbitals Fe's Mössbauer splittings were mostly 1.6 to 3 times too large."}, "notes": ["The gradients are for atoms at rest. Vzz is the tensor's principal value of largest size. A coupling is the size of eQVzz/h, for the isotope's tabulated quadrupole moment Q (Stone, IAEA, INDC(NDS)-0833, 2021). A site's number counts its element's sites in the structure's order.", "The gradients are those of the magnetic state, whose order, uneven filling of the orbitals or slight distortion can give a site a gradient or an asymmetry that the structure's symmetry forbids. Where it makes a site's atoms differ, the largest is given. An NQR line leaves out the hyperfine field of that order, which would split it.", "The remaining notes are on the crystal's structure and ground state.", "r²SCAN can give a metal moments that are too large, or that the real one lacks, and can choose the wrong order."], "caution": "The crystal's structure or ground state is in some doubt; see the notes after the results.", "values": {"sites": {"La1": {"Vzz_1e21_V_per_m2": -2.65, "asymmetry": 0.13, "isotope": "139La", "quadrupole_coupling_size_MHz": 13.2, "highest_NQR_line_MHz": 2.82}, "La2": {"Vzz_1e21_V_per_m2": -2.11, "asymmetry": 0.7, "isotope": "139La", "quadrupole_coupling_size_MHz": 10.5, "highest_NQR_line_MHz": 2.13}, "La3": {"Vzz_1e21_V_per_m2": -5.69, "asymmetry": 0.14, "isotope": "139La", "quadrupole_coupling_size_MHz": 28.4, "highest_NQR_line_MHz": 6.06}, "Al": {"Vzz_1e21_V_per_m2": -0.79, "asymmetry": 0.31, "Vzz_axis": "along b", "isotope": "27Al", "quadrupole_coupling_size_MHz": 2.81, "highest_NQR_line_MHz": 0.829}, "Ge1": {"Vzz_1e21_V_per_m2": -11.7, "asymmetry": 0.32, "isotope": "73Ge", "quadrupole_coupling_size_MHz": 55.4, "highest_NQR_line_MHz": 9.16}, "Ge2": {"Vzz_1e21_V_per_m2": -4.24, "asymmetry": 0.53, "isotope": "73Ge", "quadrupole_coupling_size_MHz": 20.1, "highest_NQR_line_MHz": 3.27}, "Ge3": {"Vzz_1e21_V_per_m2": -9.45, "asymmetry": 0.71, "isotope": "73Ge", "quadrupole_coupling_size_MHz": 44.8, "highest_NQR_line_MHz": 7.15}}}, "structure": {"cell": {"a": 4.161, "b": 4.545, "c": 19.055}, "sites": [["La", "2a", 0, 0, 0], ["La", "2a", 0, 0, 0.3702], ["La", "2b", 0, 0.5, 0.6812], ["Al", "2b", 0, 0.5, 0.2508], ["Ge", "2a", 0, 0, 0.5395], ["Ge", "2a", 0, 0, 0.8257], ["Ge", "2b", 0, 0.5, 0.1202]], "relaxed_in": "r²SCAN", "starting_structure": "a calculated one from the Alexandria database"}, "ground_state": {"method": "r²SCAN", "program": "dft", "energy_above_hull_meV_per_atom": 35, "magnetic_order": "ferromagnetic", "kind_of_order_is_decided_in_this_method": false}, "notes_on_the_results": {"notes": ["By Löwdin's projections, Al's p orbital along the axis of Vzz holds 0.85 electrons, and the two across it 0.68 each on average. These counts move charge from anions to cations, so they compare only between sites with like neighbours, and to about 0.03 electron. In our tests an imbalance of under 0.2 electron followed the gradient poorly.", "At La1, La2, La3, Ge1, Ge2 and Ge3, a coarser mesh of k-points may change the gradient by up to a quarter, or by 0.04 × 10²¹ V/m² where it is small.", "The remaining notes are on the crystal's structure and ground state.", "The magnetic order is undecided, since the lowest states are too close to rank with confidence."]}, "run_times": {"this_property": ["r²SCAN single point with electric field gradients, 2 runs (7 atoms, spin-polarised): 61 s (1,125 k-points) and 2.0 min (2,352 k-points) on 16 vCPUs (AMD EPYC).", "r²SCAN single point (7 atoms, 512 k-points, spin-polarised): 58 s on 16 vCPUs (AMD EPYC).", "Together these used 65 vCPU-minutes."]}}